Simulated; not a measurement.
{"formula": "ScMgZr", "space_group": "P4/nmm", "property": "relaxed structure and formation energy", "method": {"name": "r²SCAN", "program": "dft", "known_error": "On alloys and other crystals with few anions or none in our tests, it missed measured formation enthalpies by 0.05 eV per atom and volumes by 1.5% on average. Its competing phases and elements may have used any of our builds. Put on one zero, their energies agreed within 0.13 meV per atom in nine of ten, but about one magnetic run in fifty ended in another state."}, "notes": ["A learned potential took the relaxation's first steps, and DFT finished it. No distortion of lower symmetry was looked for, except any that an order of spins or orbitals brings, so the crystal may be unstable against one.", "The hull is built from a list of measured and predicted phases of these elements, in the same method. Most of those were relaxed by a learned potential and then loosely by DFT, which in a few left the potential's cell as it was.", "In our tests the cohesive energies of 22 transition metals missed by 0.4 eV per atom on average, and a compound carries its elements' errors in proportion.", "The states at the Fermi level are averaged over about 0.1 eV.", "The formation energy is relative to hcp Sc (ferromagnetic in r²SCAN, unlike the real metal; the moments lower that metal by about 40 meV per Sc atom), hcp Mg and ω-Zr (lower in r²SCAN than its usual form)."], "structure": {"origin_choice": 2, "cell": {"a": 3.236, "c": 13.414}, "sites": [["Sc", "2c", 0.25, 0.25, 0.2489], ["Mg", "2c", 0.25, 0.25, 0.579], ["Zr", "2c", 0.25, 0.25, 0.9144]], "relaxed_in": "r²SCAN", "before_relaxation": {"source": "a calculated one from the Alexandria database", "space_group": "P4/nmm", "origin_choice": 2, "cell": {"a": 3.222, "c": 13.457}, "sites": [["Sc", "2c", 0.25, 0.25, 0.2483], ["Mg", "2c", 0.25, 0.25, 0.5802], ["Zr", "2c", 0.25, 0.25, 0.9146]]}}, "values": {"formation_energy_eV_per_atom": -0.023, "energy_above_hull_meV_per_atom": 19, "cohesive_energy_eV_per_atom": 3.83, "band_gap_eV": 0.0, "states_at_fermi_level_per_eV_per_atom": 0.7, "unenhanced_sommerfeld_coefficient_mJ_per_K2_per_mol_of_atoms": 1.65, "density_g_per_cm3": 3.79, "volume_Å3_per_atom": 23.41, "magnetic_order": "none", "dimensions_of_bonding": 3, "is_polar": false, "nearest_neighbours_Å": {"Mg–Mg": 3.12, "Sc–Zr": 3.17}, "neighbours": {"Sc": "4 Zr at 3.17 Å, 4 Sc at 3.24 Å and 4 Mg at 3.25 Å [cuboctahedron]", "Mg": "8 Mg (4 at 3.12 and 4 at 3.24 Å) and 4 Sc at 3.25 Å [cuboctahedron]", "Zr": "4 Sc at 3.17 Å and 8 Zr at 3.24 Å [cuboctahedron]"}, "lowest_mixture_of_other_formulas": [{"formula": "ScMg2Zr", "space_group": "P4mm", "share_of_atoms": 0.464, "formation_energy_eV_per_atom": -0.057, "structure_is_from": "Alexandria"}, {"formula": "Sc2MgZr", "space_group": "P4/mmm", "share_of_atoms": 0.406, "formation_energy_eV_per_atom": -0.032, "structure_is_from": "OQMD"}, {"formula": "ScZr8", "space_group": "P6/mmm", "share_of_atoms": 0.13, "formation_energy_eV_per_atom": -0.02, "structure_is_by_analogy": true}], "energy_above_that_mixture_meV_per_atom": 19}, "notes_on_the_results": {"notes": ["Another structure of this formula, one from Alexandria in space group I4mm, lies 10 meV per atom below the crystal. That structure has a formation energy of −0.034 eV per atom and 23.5 Å³ per atom, and is listed with 3 atoms in its primitive cell. On its own mesh of k-points, that structure's gap is zero in r²SCAN.", "No lower state came from starting with parallel or opposed spins."]}, "run_times": {"relaxation_and_ground_state": ["The learned potential PET-MAD, first guess at the structure, which DFT may not use (6 atoms): 10 s on 4 vCPUs (AMD EPYC).", "r²SCAN single point, 9 runs: from 8 s (6 atoms, 64 k-points, spin-polarised) to 26 s (12 atoms, 128 k-points, spin-polarised, light settings) on 4 vCPUs, summing to 2.1 min.", "r²SCAN single point (12 atoms, 128 k-points, spin-polarised, light settings): 12 s on 16 vCPUs (AMD EPYC).", "r²SCAN relaxation (6 atoms, 256 k-points, 5 steps): 20 s on 4 vCPUs (AMD EPYC).", "r²SCAN single point with band energies (6 atoms, 288 k-points, bands at 169 k-points): 13 s on 4 vCPUs (AMD EPYC).", "Together these used 14 vCPU-minutes."]}}